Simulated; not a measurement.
{"formula": "NpNiSi3", "space_group": "I4mm", "property": "electric field gradients and quadrupole couplings", "method": {"name": "r²SCAN", "program": "our DFT code", "known_error": "In our tests on 74 crystals, none a known magnet or with a U, 83 quadrupole couplings lay typically 10% from the measured ones, but small ones can be far off, and in four salts with nearly degenerate d orbitals Fe's Mössbauer splittings were mostly 1.6 to 3 times too large."}, "notes": ["The gradients are for atoms at rest. Vzz is the tensor's principal value of largest size. A coupling is the size of eQVzz/h, for the isotope's tabulated quadrupole moment Q (Stone, IAEA, INDC(NDS)-0833, 2021). A site's number counts its element's sites in the structure's order.", "Spin–orbit coupling is left out, which can move the gradients at and beside Np. In our tests it moved some heavy elements' by next to nothing, and Bi's in Bi₂Se₃ by over half.", "The gradient at Ni is less sure than the known error says. In our repeats of gradients over 0.3 × 10²¹ V/m² that passed our other checks, our DFT code's and VASP's sizes differed by over a quarter at 17 of 48 sites of Ni and 12 of 44 of Ir, against 4% of all others.", "The gradients are those of the magnetic state, whose order, uneven filling of the orbitals or slight distortion can give a site a gradient or an asymmetry that the structure's symmetry forbids. Where it makes a site's atoms differ, the largest is given. An NQR line leaves out the hyperfine field of that order, which would split it.", "The remaining notes are on the crystal's structure and ground state.", "A partly filled 5f shell has several states in r²SCAN, and a calculation can end in one that is up to 0.1 eV per atom above the lowest, with another gap and another ranking of the magnetic orders. In our tests, r²SCAN's volumes for metals with moments on uranium, plutonium or americium ran from 6% too small to 15% too large.", "The ground state's moments on neptunium are the spins alone, without the orbital moments that spin–orbit coupling brings. The real moments on neptunium, and their order, may be quite different, and in many such metals they vanish.", "DFT can miss strong correlation in the 5f bands of neptunium, so the real states at the Fermi level may be quite different.", "r²SCAN can give a metal moments that are too large, or that the real one lacks, and can choose the wrong order."], "caution": "Some of these results are doubtful; see the notes after them.", "structure": {"cell": {"a": 4.115, "c": 9.321}, "sites": [["Np", "2a", 0, 0, 0], ["Ni", "2a", 0, 0, 0.3464], ["Si", "2a", 0, 0, 0.5875], ["Si", "4b", 0, 0.5, 0.2422]], "relaxed_in": "r²SCAN", "starting_structure": "a calculated one from the Open Quantum Materials Database"}, "values": {"sites": {"Np": {"Vzz_1e21_V_per_m2": null}, "Ni": {"Vzz_1e21_V_per_m2": -0.96, "asymmetry": 0.05, "Vzz_axis": "towards a neighbouring Si", "isotope": "61Ni", "quadrupole_coupling_size_MHz": 3.76, "highest_NQR_line_MHz": 1.88}, "Si1": {"Vzz_1e21_V_per_m2": -1.39, "asymmetry": 0.14}, "Si2": {"Vzz_1e21_V_per_m2": 4.68, "asymmetry": 0.21}}}, "ground_state": {"method": "r²SCAN", "program": "our DFT code", "energy_above_hull_meV_per_atom": 5, "magnetic_order": "ferromagnetic", "kind_of_order_is_decided_in_this_method": false}, "notes_on_the_results": {"notes": ["In 10²¹ V/m², Vzz comes out as +4.57 (asymmetry 0.10) at Np. That isn't given as a value, since the f shell may be partly filled, and this calculation can't be relied on for which of its orbitals are filled.", "By Löwdin's projections, Ni's d orbitals hold 8.86 electrons, and dxy + dx²−y² − (dxz + dyz)/2 − dz² is −0.02, with z along the axis of Vzz. These counts move charge from anions to cations, so they compare only between sites with like neighbours, and to about 0.03 electron. A positive imbalance makes Vzz more positive, but uneven p orbitals, which aren't counted, often outweigh it.", "At Si1 and Si2, a coarser mesh of k-points may change the gradient by up to a quarter, or by 0.04 × 10²¹ V/m² where it is small.", "The remaining notes are on the crystal's structure and ground state.", "The magnetic order is undecided, since an order that lay near or below parallel spins in rougher runs has no final run on this structure.", "A distortion to a lower symmetry strains the crystal by up to 0.3% and shifts atoms by up to 0.03 Å, which is averaged out in the structure that is given."]}, "run_times": {"this_property": ["Our DFT code, r²SCAN single point with electric field gradients, 2 runs (10 atoms, spin-polarised): 6.8 min (1,344 k-points) and 11 min (2,800 k-points) on 16 vCPUs (Intel Xeon).", "Our DFT code, r²SCAN single point (10 atoms, 648 k-points, spin-polarised): 2.3 min on 16 vCPUs (Intel Xeon).", "Together these used 5.5 vCPU-hours."]}}